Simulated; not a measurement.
{"formula": "Rb4Ce3ThS8", "space_group": "R-3m", "property": "band gap", "method": {"name": "HSE06, without phonons or spin–orbit coupling", "program": "dft", "known_error": "In our tests HSE06 left no gap in two magnets that are measured to have one of about 1 eV or more."}, "notes": ["The calculation keeps the crystal's symmetry, so it could miss a gap that needs orbitals or charges to order, or atoms to pair.", "The remaining notes are on the crystal's structure and ground state.", "r²SCAN leaves the 4f electron of trivalent Ce at the Fermi level, which can make an insulator a metal. A partly filled 4f shell has several states in r²SCAN, and a calculation can end in one that is up to 0.1 eV per atom above the lowest.", "r²SCAN+rVV10 can give a metal moments that are too large, or that the real one lacks, and can choose the wrong order."], "caution": "The crystal's structure or ground state is in some doubt; see the notes after the results.", "values": {"band_gap_eV": 0.0}, "structure": {"cell": {"a": 8.438, "c": 22.826}, "sites": [["Rb", "3a", 0, 0, 0], ["Rb", "9e", 0.5, 0, 0], ["Ce", "9d", 0.5, 0, 0.5], ["Th", "3b", 0, 0, 0.5], ["S", "6c", 0, 0, 0.2337], ["S", "18h", 0.1626, 0.8374, 0.567]], "relaxed_in": "r²SCAN+rVV10", "starting_structure": "a calculated one from the Alexandria database"}, "ground_state": {"method": "r²SCAN+rVV10", "program": "dft", "energy_above_hull_meV_per_atom": 17, "band_gap_eV": 0.0, "band_gap_with_spin_orbit_eV": 0.0, "magnetic_order": "antiferromagnetic", "kind_of_order_is_decided_in_this_method": false}, "notes_on_the_results": {"notes": ["The remaining notes are on the crystal's structure and ground state.", "The magnetic order is undecided, since the states that were compared may fill their orbitals differently.", "The ground state's Fermi level lies about 0.3 eV above a gap of about 0.5 eV, with 4 electrons between them for every 64 atoms."]}, "run_times": {"this_property": ["HSE06 single point with band energies, with its SCF unconverged, 2 runs (64 atoms, 4 k-points, bands at 3 k-points, spin-polarised): 9.8 to 17 min each on 32 vCPUs (Intel Xeon).", "PBEsol+U single point, with its SCF unconverged, 2 runs (64 atoms, 3 k-points, spin-polarised): 13 to 18 min each on 16 vCPUs.", "PBEsol+U single point, 2 runs (64 atoms, 3 k-points, spin-polarised): 92 s to 47 min each on 16 vCPUs (Intel Xeon).", "PBEsol+U search for the lowest filling of the orbitals (64 atoms, 3 k-points, spin-polarised, light settings): 22 min on 16 vCPUs (Intel Xeon).", "HSE06 single point with band energies (64 atoms, 4 k-points, bands at 3 k-points, spin-polarised): 8.2 h on 32 vCPUs (Intel Xeon).", "Together these used 304 vCPU-hours."]}}